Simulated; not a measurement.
{"formula": "CoNi5", "space_group": "P-6m2", "property": "relaxed structure and formation energy", "method": {"name": "r²SCAN", "program": "dft", "known_error": "On magnetic metals in our tests, it missed measured formation enthalpies by 0.08 eV per atom and volumes by 2% on average. Its competing phases and elements may have used any of our builds. Put on one zero, their energies agreed within 0.13 meV per atom in nine of ten, but about one magnetic run in fifty ended in another state."}, "notes": ["A learned potential took the relaxation's first steps, and DFT finished it. No distortion of lower symmetry was looked for, except any that an order of spins or orbitals brings, so the crystal may be unstable against one.", "The hull is built from a list of measured and predicted phases of these elements, in the same method. Most of those were relaxed by a learned potential and then loosely by DFT, which in a few left the potential's cell as it was.", "In our tests the cohesive energies of 22 transition metals missed by 0.4 eV per atom on average, and a compound carries its elements' errors in proportion.", "The states at the Fermi level are averaged over about 0.1 eV.", "A label such as Ni1 counts that element's sites, in the structure's order.", "The formation energy is relative to ferromagnetic fcc Co (lower in r²SCAN than its usual form) and ferromagnetic fcc Ni.", "r²SCAN puts the magnetic metals Cr, Fe and Co too low in energy beside many of their compounds, so one that has been made can seem unstable, most of all where that element is among its competing phases. In our tests, the formation energies of CoSb, Co₂P, Zr₂Co, HfCo₂, FeGe, FeSi and Cr₃Si lay about 0.1 to 0.2 eV per atom above measured ones, but those of Pt's alloys with Cr or Fe (CrPt₃, FePt, FePt₃ and Fe₃Pt) lay about as far below.", "r²SCAN can give a metal moments that are too large, or that the real one lacks, and can choose the wrong order."], "structure": {"cell": {"a": 2.456, "c": 12.135}, "sites": [["Co", "1a", 0, 0, 0], ["Ni", "1d", "1/3", "2/3", 0.5], ["Ni", "2g", 0, 0, 0.3328], ["Ni", "2h", "1/3", "2/3", 0.1653]], "relaxed_in": "r²SCAN", "before_relaxation": {"source": "a calculated one from the Alexandria database", "space_group": "P-6m2", "cell": {"a": 2.49, "c": 12.193}, "sites": [["Co", "1a", 0, 0, 0], ["Ni", "1d", "1/3", "2/3", 0.5], ["Ni", "2g", 0, 0, 0.3327], ["Ni", "2h", "1/3", "2/3", 0.1646]]}}, "values": {"formation_energy_eV_per_atom": 0.025, "energy_above_hull_meV_per_atom": 34, "cohesive_energy_eV_per_atom": 4.64, "band_gap_eV": 0.0, "states_at_fermi_level_per_eV_per_atom": 1.21, "unenhanced_sommerfeld_coefficient_mJ_per_K2_per_mol_of_atoms": 2.86, "density_g_per_cm3": 9.23, "volume_Å3_per_atom": 10.57, "magnetic_order": "ferromagnetic", "kind_of_order_is_decided_in_this_method": true, "net_moment_μB_per_formula_unit": 5.55, "dimensions_of_bonding": 3, "is_polar": false, "nearest_neighbours_Å": {"Co–Co": 2.46, "Ni–Ni": 2.46}, "neighbours": {"Co": "6 Co at 2.46 Å and 6 Ni at 2.46 Å [anticuboctahedron]", "Ni1": "12 Ni (6 at 2.46 and 6 at 2.48 Å) [anticuboctahedron]", "Ni2": "12 Ni (6 at 2.46 and 6 at 2.48 Å) [anticuboctahedron]", "Ni3": "9 Ni (6 at 2.46 and 3 at 2.48 Å) and 3 Co at 2.46 Å [anticuboctahedron]"}, "lowest_mixture_of_other_formulas": [{"formula": "CoNi8", "space_group": "I4/mmm", "share_of_atoms": 0.857, "formation_energy_eV_per_atom": -0.007, "structure_is_from": "Alexandria"}, {"formula": "CoNi", "space_group": "Pmma", "share_of_atoms": 0.143, "formation_energy_eV_per_atom": -0.024, "structure_is_from": "our own calculations"}], "energy_above_that_mixture_meV_per_atom": 34}, "notes_on_the_results": {"notes": ["Another structure of this formula, one from Alexandria in space group P4/mmm, lies 28 meV per atom below the crystal. That structure has a formation energy of −0.003 eV per atom and 10.5 Å³ per atom, and is listed with 6 atoms in its primitive cell. On its own mesh of k-points, that structure's gap is zero in r²SCAN."]}, "run_times": {"relaxation_and_ground_state": ["The learned potential PET-OMat, first guess at the structure, which DFT may not use (6 atoms): 10 s on 4 vCPUs (AMD EPYC).", "r²SCAN single point, 11 runs (6 atoms): from 11 s (162 k-points, spin-polarised) to 35 s (1,600 k-points, spin-polarised) on 4 vCPUs (AMD EPYC), summing to 4.5 min.", "r²SCAN single point, 9 runs (12 atoms, spin-polarised): from 17 s to 57 s (both of those: 512 k-points, light settings) on 16 vCPUs (AMD EPYC), summing to 4.2 min.", "r²SCAN relaxation (6 atoms, 675 k-points, spin-polarised, 6 steps): 27 s on 4 vCPUs (AMD EPYC).", "r²SCAN relaxation, 4 runs (spin-polarised): from 16 s (6 atoms, 1,600 k-points, 4 steps) to 36 s (12 atoms, 800 k-points, 5 steps) on 16 vCPUs (AMD EPYC), summing to 1.9 min.", "r²SCAN single point with band energies (6 atoms, 1,600 k-points, bands at 312 k-points, spin-polarised): 21 s on 16 vCPUs (AMD EPYC).", "Together these used 2.1 vCPU-hours."]}}